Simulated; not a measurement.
{"formula": "CuPO4", "space_group": "Pnma", "property": "relaxed structure and formation energy", "method": {"name": "r²SCAN", "program": "dft", "known_error": "On oxides and halides in our tests, it missed measured formation enthalpies by 0.07 eV per atom and volumes by 1% on average. Its competing phases and elements may have used any of our builds. Put on one zero, their energies agreed within 0.13 meV per atom in nine of ten, but about one magnetic run in fifty ended in another state."}, "notes": ["A learned potential took the relaxation's first steps, and DFT finished it. No distortion of lower symmetry was looked for, except any that an order of spins or orbitals brings, so the crystal may be unstable against one.", "The hull is built from a list of measured and predicted phases of these elements, in the same method. Most of those were relaxed by a learned potential and then loosely by DFT, which in a few left the potential's cell as it was.", "In our tests the cohesive energies of 22 transition metals missed by 0.4 eV per atom on average, and a compound carries its elements' errors in proportion.", "A label such as O1 counts that element's sites, in the structure's order.", "The formation energy is relative to fcc Cu, black P (measured enthalpies usually start from red P or else from white P, which lies higher) and O₂ molecules.", "The relaxed crystal is itself among the listed phases, one from the Materials Project."], "caution": "Some of these results are doubtful; see the notes after them.", "values": {"formation_energy_eV_per_atom": -1.567, "energy_above_hull_meV_per_atom": 96, "cohesive_energy_eV_per_atom": 4.67, "band_gap_eV": 0.1, "gap_is_direct": true, "least_direct_gap_eV": 0.1, "density_g_per_cm3": 3.39, "volume_Å3_per_atom": 12.92, "magnetic_order": "none", "dimensions_of_bonding": 3, "is_polar": false, "nearest_neighbours_Å": {"P–O": 1.53, "Cu–O": 1.8}, "neighbours": {"Cu": "4 O (1 at 1.80, 2 at 1.82 and 1 at 1.84 Å) [CuO₄, with angles of 88, 95, 160 and 165°]", "P": "4 O (1 at 1.53 and 3 at 1.54 Å)", "O1": "1 P at 1.54 Å and 1 Cu at 1.80 Å (P–O–Cu 135°)", "O2": "1 P at 1.53 Å and 1 Cu at 1.84 Å (P–O–Cu 122°)", "O3": "1 P at 1.54 Å and 1 Cu at 1.82 Å (P–O–Cu 132°)"}, "lowest_mixture_of_other_formulas": [{"formula": "Cu2P2O7", "space_group": "C2/c", "share_of_atoms": 0.917, "formation_energy_eV_per_atom": -1.811, "structure_is_from": "the Materials Project"}, {"formula": "O2", "space_group": "C2/m", "share_of_atoms": 0.083, "formation_energy_eV_per_atom": -0.028, "structure_is_from": "the Materials Project"}], "energy_above_that_mixture_meV_per_atom": 96}, "structure": {"cell": {"a": 9.815, "b": 5.933, "c": 5.326}, "sites": [["Cu", "4c", 0.1864, 0.25, 0.1256], ["P", "4c", 0.3853, 0.25, 0.5416], ["O", "4c", 0.0406, 0.25, 0.9194], ["O", "4c", 0.3591, 0.25, 0.258], ["O", "8d", 0.1811, 0.5527, 0.1849]], "relaxed_in": "r²SCAN", "before_relaxation": {"source": "a calculated one from the Materials Project", "space_group": "Pnma", "cell": {"a": 9.865, "b": 5.93, "c": 5.224}, "sites": [["Cu", "4c", 0.1851, 0.25, 0.1303], ["P", "4c", 0.3863, 0.25, 0.5494], ["O", "4c", 0.0408, 0.25, 0.9173], ["O", "4c", 0.3576, 0.25, 0.2616], ["O", "8d", 0.1782, 0.5524, 0.1964]]}}, "notes_on_the_results": {"notes": ["With a gap as narrow as this crystal's, r²SCAN can put the wrong valley lowest, as it does in Ge.", "In a separate calculation of its elastic constants at 0 K, a strain lowered the structure's energy, so it came out mechanically unstable. These values are for it undistorted.", "Through its 4 O, Cu shares corners with 4 P. Through its 4 O, P shares corners with 4 Cu.", "Another structure of this formula, one built by analogy with a form of AuPO₄, in space group C2/c, lies 22 meV per atom below the crystal. That structure has a formation energy of −1.589 eV per atom and 12.4 Å³ per atom, and is listed with 12 atoms in its primitive cell. On its own mesh of k-points, that structure's gap is 1.0 eV in r²SCAN (a full calculation, which looks between those k-points, may find it up to 1 eV narrower, or closed).", "No lower state came from starting with parallel or opposed spins.", "The band gap is direct, at Γ.", "In r²SCAN, a gap as narrow as this crystal's is often half the real one, or less."]}, "run_times": {"relaxation_and_ground_state": ["The learned potential PET-MAD, first guess at the structure, which DFT may not use (24 atoms): 19 s on 4 vCPUs (AMD EPYC).", "r²SCAN single point, 4 runs (24 atoms): from 14 s (72 k-points, light settings) to 37 s (128 k-points) on 4 vCPUs (AMD EPYC), summing to 1.7 min.", "r²SCAN single point, 2 runs (24 atoms, 72 k-points, spin-polarised, light settings): 10 to 14 s each on 16 vCPUs (AMD EPYC).", "r²SCAN relaxation (24 atoms, 120 k-points, 8 steps): 22 s on 16 vCPUs (AMD EPYC).", "r²SCAN single point with band energies (24 atoms, 72 k-points, bands at 107 k-points): 19 s on 16 vCPUs (AMD EPYC).", "r²SCAN single point with band energies (24 atoms, 72 k-points, bands at 12 k-points): 17 s on 4 vCPUs (AMD EPYC).", "Together these used 27 vCPU-minutes."]}}